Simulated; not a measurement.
{"formula": "MnFeSi4", "space_group": "P4/mmm", "property": "optical response and colour of a metal", "method": {"name": "r²SCAN", "program": "dft", "known_error": "In our tests on 21 metals, its reflectance near 633 nm missed the measured one by 4 percentage points in the median, but by 19 to 28 in copper, TiN and AuAl₂, and in an earlier test by 38 in VN."}, "notes": ["The spectrum is that of independent particles, without local fields or spin–orbit coupling. The free electrons' damping isn't calculated, but taken as 0.1 eV. The transitions between bands are smeared by 0.1 eV, and their lifetimes, which would smooth peaks and dips, are left out.", "A reflectance is a flat surface's at normal incidence, and the colour is that of its mirror reflection in daylight. They and ε are means over polarisations. The film is free-standing and has that mean ε, and the sunlight is AM1.5G. The sphere is far smaller than the wavelength, and a value for a range is a mean over photon energy.", "These are the figures of the magnetic order that is given, and can change much with that order. The plasma energy and colour can be far off if the moments are false.", "The lowest plasmon is taken as the first energy at which ε₁ rises through zero with an ε₂ under 2, or under 5 if that zero is sharp. The strongest peak of energy loss can lie far higher. Over 8 eV ε₁ often grazes zero, so the plasmon can be many eV wide, and another zero could have counted. Its energy hasn't been tested against measurement.", "The remaining notes are on the crystal's structure and ground state.", "r²SCAN puts the magnetic metals Cr, Fe and Co too low in energy beside many of their compounds, so one that has been made can seem unstable, most of all where that element is among its competing phases.", "r²SCAN can give a metal moments that are too large, or that the real one lacks, and can choose the wrong order."], "caution": "The crystal's structure or ground state is in some doubt; see the notes after the results.", "structure": {"cell": {"a": 2.713, "c": 10.212}, "sites": [["Mn", "1a", 0, 0, 0], ["Fe", "1b", 0, 0, 0.5], ["Si", "2h", 0.5, 0.5, 0.1358], ["Si", "2h", 0.5, 0.5, 0.3656]], "relaxed_in": "r²SCAN", "starting_structure": "a calculated one from the Materials Project"}, "values": {"unscreened_plasma_energy_of_free_electrons_eV": 2.14, "least_unscreened_plasma_energy_over_polarisations_eV": 1.8, "polarisation_of_plasmon_and_onset": "across c", "lowest_plasmon_eV": 21.14, "interband_onset_eV": null, "reflectance_percent": {"450 nm": 43, "550 nm": 44, "633 nm": 43, "650 nm": 42}, "permittivity_at_633_nm": {"ε1": 18, "ε2": 13}, "interband_ε2": {"0.5 eV": 26, "0.75 eV": 17, "1 eV": 11, "1.25 eV": 9.2, "1.5 eV": 8.6, "2 eV": 14, "3 eV": 12, "5 eV": 19}, "colour_CIELAB": {"L*": 72, "a*": -1, "b*": 2, "C*": 2}, "sunlight_absorbed_by_an_opaque_piece_percent": 58, "daylight_through_a_10_nm_film_percent": 26, "width_of_hyperbolic_range_eV": 0.0, "absorption_of_a_small_sphere_in_water_um2_per_um3": {"400 to 700 nm": 7.7, "700 to 1350 nm": 4.1}, "mean_interband_ε2_from_800_to_2500_nm": 13}, "ground_state": {"method": "r²SCAN", "program": "dft", "energy_above_hull_meV_per_atom": 61, "magnetic_order": "ferromagnetic", "kind_of_order_is_decided_in_this_method": false}, "notes_on_the_results": {"notes": ["The DFT code found the electrons' ground state again for the spectrum, with its own PAW datasets, at the structure that an earlier build had relaxed. The spectrum's ε₁ includes, at each photon energy, the part from the empty bands above those that are summed, and from the atoms' cores where their datasets allow that.", "The free electrons' plasma energy is 2.14 eV (2.3 across c and 1.8 along c). The plasmon is given for light polarised across c, where the crystal conducts best. That polarisation's ε₁ first rises through zero at 0.54 eV, but with an ε₂ of 19 that is too damped to count as a plasmon. The lowest zero that is sharp, or has little loss, is the plasmon at 21.14 eV.", "Up to 8 eV, the mean ε₂ of the transitions between bands has local peaks of 16 at 2.2 eV and 20 at 5.9 eV. For light polarised across c, the ε₂ of the transitions between bands is already over 1 at 0.3 eV, the lowest energy that is looked at, so no onset is given. A clear window, in which it stays under 1 just above the plasmon, is looked for only where the plasmon lies under 5 eV.", "At 633 nm, by axis, ε is 21 + 17i across c and 12 + 4.0i along c. Depending on the polarisation, it reflects 48% across c and 32% along c, a contrast of 16 points.", "Between 0.5 and 5 eV, a small sphere of it in water absorbs with its most prominent peak at 1.32 eV, where its cross-section for each volume is 4.6 μm² per μm³ and ε is 5.0 + 7.9i for the polarisation that absorbs most. By 5 eV that cross-section has risen further, to 23. The sphere's plasmon needs ε₁ near −3.5 and a small ε₂.", "From 0.61 eV to 0.90 eV, ε₁ is negative for one polarisation and positive for another, and that is the widest of several such stretches. But to count as hyperbolic it has to be larger in size than ε₂ in both, and no such range is 0.05 eV wide. Within that stretch it comes nearest at 0.76 eV, where ε is 9.0 + 14i across c and −2.2 + 25i along c.", "The remaining notes are on the crystal's structure and ground state.", "The magnetic order is undecided, since the lowest states are too close to rank with confidence."]}, "run_times": {"this_property": ["r²SCAN single point with independent-particle optics (6 atoms, 1,176 k-points, 36 empty bands, k·p interpolation between 588 of the k-points, spin-polarised): 22 s on 16 vCPUs (Intel Xeon)."]}}